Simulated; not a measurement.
{"formula": "Y2O3", "space_group": "Ia-3", "property": "a first look at the mean thermal expansion and, from orthorhombic up, each axis's", "method": {"name": "quasi-harmonic phonons in a learned potential, starting from the crystal as relaxed in r²SCAN", "program": "the learned potential PET-OMat", "settings": {"potential": "PET-OMat"}, "run_in": "PET-OMat", "by_quantity": ["bulk modulus: PET-OMat, Reuss's bound at 300 K, on a structure that the potential relaxed and DFT didn't", "Grüneisen parameter, linear thermal expansion: PET-OMat, quasi-harmonic to first order, on a structure that the potential relaxed and DFT didn't, at 300 K", "heat capacity: PET-OMat, quasi-harmonic to first order, at constant pressure, on a structure that the potential relaxed and DFT didn't, at 300 K", "mean linear thermal expansion: PET-OMat, quasi-harmonic to first order, on a structure that the potential relaxed and DFT didn't"], "in_general": "The potential, not DFT, relaxes the crystal, whose phonons are calculated with it pulled and pushed. Grüneisen's relation gives the expansion, at the volume of 0 K. A potential's phonons can change erratically with strain. Which axis expands most is often wrong. The potential gives the forces and stresses. Our own scripts relax the crystal and take its compliance and force constants by finite differences, phonopy interpolates those, and the scripts sum over the modes.", "caveats": ["This first-order formula was chosen here over the full quasi-harmonic one because it matched measured expansions better, and this crystal may have been among those compared."]}, "notes": ["Thermal expansion, quasi-harmonic to first order, in the learned potential PET-OMat, which learned PBE. The potential itself relaxed the crystal, to 15.11 Å³ per atom, and every value here is for that structure, which DFT didn't relax. The phonons are on a dense mesh, with the crystal pulled and pushed a little. It leaves out electrons, spins, defects, melting and other changes of phase, and any anharmonicity beyond the modes' shift with strain."], "structure": {"cell": {"a": 10.61}, "sites": [["Y", "8a", 0, 0, 0], ["Y", "24d", 0.2825, 0, 0.25], ["O", "48e", 0.0983, 0.1408, 0.6299]], "relaxed_in": "r²SCAN", "starting_structure": "a measured one from the Crystallography Open Database"}, "values": {"mean_linear_thermal_expansion_at_300_K_by_a_learned_potential_in_10⁻⁶/K": 7.5, "mean_linear_thermal_expansion_from_300_to_1000_K_by_a_learned_potential_in_10⁻⁶/K": 8.7, "mean_Grüneisen_parameter_at_300_K_by_a_learned_potential": 1.34, "thermal_pressure_coefficient_at_300_K_by_a_learned_potential_in_MPa/K": 3.0, "Reuss_bulk_modulus_at_300_K_by_a_learned_potential_in_GPa": "131.5 (and 136.9 at 0 K without vibrations)", "heat_capacity_at_constant_pressure_at_300_K_by_a_learned_potential_in_J/(K·mol_of_atoms)": 20.7, "thermal_expansion_along_a_at_300_K_by_a_learned_potential_in_10⁻⁶/K": 7.5, "thermal_expansion_along_b_at_300_K_by_a_learned_potential_in_10⁻⁶/K": 7.5, "thermal_expansion_along_c_at_300_K_by_a_learned_potential_in_10⁻⁶/K": 7.5}, "notes_on_the_results": {"notes": ["At 300 K the mean linear coefficient is 7.5 × 10⁻⁶/K. The mean coefficient is 2.5 at 100 K, 5.9 at 200 K, 8.2 at 400 K, 8.6 at 500 K, 8.9 at 700 K, 9.1 at 1000 K and 9.2 at 1300 K, and averages 8.7 from 300 to 1000 K. The modes and the stiffness are kept as at 0 K, so a real crystal's coefficient usually rises further when hot.", "At 300 K the coefficient is the mean Grüneisen parameter, 1.34, times the heat capacity, 2.24 J/(K cm³), over three times the bulk modulus, 133.4 GPa by Reuss's bound, all at the volume that zero-point motion gives at 0 K. The first two multiply to the thermal pressure coefficient, by which the pressure rises at fixed volume: 3.00 MPa/K.", "The lowest third of the modes, at 153 cm⁻¹ on average and with 91% of their kinetic energy on Y, have a Grüneisen parameter of 0.90, and add 2.0 × 10⁻⁶/K to the mean coefficient. For the middle third (302 cm⁻¹ on average, 75% on O, which may mix unlike modes) those are 1.71 and 3.3, and for the highest (460 cm⁻¹, 96% on O) 1.48 and 2.3.", "Zero-point motion changes the static crystal's volume by +0.66%, and warming to 300 K by a further +0.36%. That takes the bulk modulus from the static crystal's 136.9 GPa to 131.5. The heat capacity at 300 K is 20.5 J/(K·mol of atoms) at constant volume, and 20.7 at constant pressure."]}, "run_times": {"this_calculation": ["The learned potential PET-OMat, relaxation (40 atoms): 10 s on 4 vCPUs (Intel Xeon).", "The learned potential PET-OMat, relaxation, and quasi-harmonic phonons in supercells (40-atom unit cell): 2.3 min on 16 vCPUs (AMD EPYC).", "Together these used 37 vCPU-minutes."]}}